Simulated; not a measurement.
{"formula": "Fe3Pt2", "space_group": "Fdd2", "property": "electric field gradients and quadrupole couplings", "method": {"name": "r²SCAN", "program": "dft", "known_error": "These runs use the DFT code's usual PAW data, as the ground state did."}, "notes": ["The gradients are for atoms at rest. Vzz is the tensor's principal value of largest size. A site's number counts its element's sites in the structure's order.", "Spin–orbit coupling is left out, which can move the gradients at and beside Pt. In our tests it moved some heavy elements' by next to nothing, and Bi's in Bi₂Se₃ by over half.", "We haven't compared a gradient at Pt with measurement, so the known error doesn't cover it.", "The gradients are those of the magnetic state, whose order, uneven filling of the orbitals or slight distortion can give a site a gradient or an asymmetry that the structure's symmetry forbids. Where it makes a site's atoms differ, the largest is given.", "The remaining notes are on the crystal's structure and ground state.", "r²SCAN puts the magnetic metals Cr, Fe and Co too low in energy beside many of their compounds, so one that has been made can seem unstable, most of all where that element is among its competing phases.", "r²SCAN can give a metal moments that are too large, or that the real one lacks, and can choose the wrong order."], "caution": "Some of these results are doubtful; see the notes after them.", "structure": {"cell": {"a": 8.852, "b": 12.871, "c": 4.84}, "sites": [["Fe", "8a", 0, 0, 0], ["Fe", "16b", 0.0277, 0.1007, 0.4605], ["Pt", "16b", 0.0247, 0.1979, 0.9432]], "relaxed_in": "r²SCAN", "starting_structure": "a calculated one from the Alexandria database"}, "values": {"sites": {"Fe1": {"Vzz_1e21_V_per_m2": -1.79, "asymmetry": 0.76}, "Fe2": {"Vzz_1e21_V_per_m2": -3.95, "asymmetry": 0.24}, "Pt": {"Vzz_1e21_V_per_m2": -6.94, "asymmetry": 0.39, "Vzz_axis": "at 72° to its shortest bond (to Fe)"}}}, "ground_state": {"method": "r²SCAN", "program": "dft", "energy_above_hull_meV_per_atom": 108, "magnetic_order": "ferromagnetic"}, "notes_on_the_results": {"notes": ["By Löwdin's projections in the DFT code, Pt's d orbitals hold 9.09 electrons, and dxy + dx²−y² − (dxz + dyz)/2 − dz² is +0.01, with z along the axis of Vzz. These counts move charge from anions to cations, so they compare only between sites with like neighbours, and to about 0.03 electron. A positive imbalance makes Vzz more positive, but uneven p orbitals, which aren't counted, often outweigh it.", "The gradient at Pt is what is left of large parts that cancel.", "At Fe1 and Fe2, a coarser mesh of k-points may change the gradient by up to a quarter, or by 0.04 × 10²¹ V/m² where it is small.", "The remaining notes are on the crystal's structure and ground state.", "The search of magnetic orders also led to another form, with space group Cc and 13.74 Å³ per atom, which is 11 meV per atom lower.", "Another structure of this formula, one built by analogy with a form of Fe₃Ni₂, in space group P4/mmm, lies 91 meV per atom below the crystal."]}, "run_times": {"this_property": ["r²SCAN single point with electric field gradients (10 atoms, 3,840 k-points, spin-polarised): 2.1 min on 16 vCPUs (Intel Xeon).", "r²SCAN single point with electric field gradients on a coarser k-mesh as a check (10 atoms, 1,500 k-points, spin-polarised): 1.7 min on 16 vCPUs (Intel Xeon).", "r²SCAN single point (10 atoms, 675 k-points, spin-polarised): 72 s on 16 vCPUs (AMD EPYC).", "Together these used 80 vCPU-minutes."]}}